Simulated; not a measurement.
{"material": "amorphous TeO₂", "defect": "interstitial Li", "method": "These results are calculated by density functional theory, in the hybrid HSE06 unless a key names another functional. The film is modelled by 6 periodic cells, with no surface, which were chosen from 8 for a low energy and a wide gap. First the learned potential PET-MAD-S 1.6 quenched them from the melt at about 50 K/ps, with springs to keep hot anions from pairing. r²SCAN then aged each by keeping whichever of over 100 local disturbances lowered it, and r²SCAN+rVV10 relaxed it to zero stress. Plain r²SCAN then relaxed its atoms once more. Each site is a random hollow of a cell. The film only relaxes about the defect, and isn't melted or annealed with it, so an impurity that was there during growth may be bonded otherwise. The search can move the defect by a bond or more, and to another place at each charge. Our plane-wave PAW DFT code relaxed each charge at fixed volume and spin, first in r²SCAN (500 eV) from distorted starts and from the neighbouring charges' structures, and then in HSE06 (450 eV) from the best of those, at Γ. Spin–orbit coupling and zero-point motion are left out. Charged cells have Kumagai and Oba's correction, and vertical levels that of Gake et al., both in our own code, with the film's dielectric constants from perturbation theory in r²SCAN, at Γ in one to three of its cells.", "known_error": "In our tests, mostly on vacancies, H and main-group guests in oxides and nitrides, a site's thermodynamic level in HSE06 moved by 0.05 eV in VASP at the same structures (root mean square), by 0.2 in a cell four times as large, and by 0.2 with 60% more starts, which moved a mean of six sites by 0.1. Most hardly moved, and a few by 1 eV or more. Those starts moved HSE06's vertical levels by 0.4 eV, and formation energies in both HSE06 and r²SCAN by 0.2, apart from two sites in Si₃N₄. Where we compared them, HSE06's gaps of such cells lay from about 1.5 eV under measured ones (SiO₂ and AlN) to about 1 over (Nb₂O₅), so whether a level near an edge is in a real film's gap isn't settled.", "check_against_measurements": "In HSE06, eleven vertical levels in amorphous oxides were 0.9 eV from measured absorption, photoemission and detrapping energies (root mean square), which misses our bar of 0.6, though an absorption also has the attraction that these leave out. The error in a change was 1.2 eV, against 2.1 for predicting none. HSE06's thermodynamic levels in two silicate glasses failed against redox potentials in melts: under 80% of pairs were in order, and changes were worse than predicting none. A melt compensates each charge and these cells don't, and the errors follow the defect's charge, by about 1 eV for each unit.", "definitions": "A level is the Fermi level at which two relaxed charges are equal in energy, whatever barrier lies between them. A vertical level keeps the atoms of its first charge, and has no attraction between electron and hole. Each method's edges are its own highest filled and lowest empty levels of the same cell with nothing added. They can be tail states, and they and the film's own traps can lie on the miscoordinated atoms that a fast quench leaves. U is the level at which a charge gains an electron less that at which it loses one. It is given only at sites where every carrier is on or beside the defect, and the spin on the Li changes in both steps with no bond between anions made or broken, so its mean needn't be the difference of the mean levels. A carrier counts as spread if under about half of it lies in a sphere of 15 atoms' volume. So small a cell can't hold a shallow, hydrogen-like state. A state with no unpaired electron is spin-restricted. Each method has its own state of each charge, which is the lowest that it found, except that one with a spread carrier has to be 0.7 eV lower to count, and one with a carrier trapped elsewhere 0.5 eV. Charges that weren't tried can be lower, as the film itself can trap further carriers. A bond is any contact within 0.45 Å of the covalent radii's sum that no third atom bridges at over 80°. Formation energies have the Fermi level at the method's own valence edge, and exchange atoms with bcc Li. They leave out what the glass itself gained, where undoing the defect shows a gain. If the Li held all the change, its formal valence would be the charge. An atom's spin or share is that in its Voronoi cell.", "charges_tried": ["+1", "0"], "site": "1 of 6", "place_angstrom": [11.54, 6.25, 2.17], "the_host_cells_atoms_by_number_of_bonds_in_r2scan": {"O": {"1": 5, "2": 60, "3": 3}, "Te": {"3": 7, "4": 22, "5": 5}}, "structure_before_relaxing_made_from_the_r2scan_host": {"lattice_angstrom": [[11.894, 0.206, -0.217], [0.2, 11.79, -0.19], [-0.205, -0.193, 11.288]], "positions_angstrom": {"O1": [2.21, 4.46, 8.85], "O2": [6.53, 3.97, 1.9], "O3": [2.12, 2.69, 11.15], "O4": [11.1, 4.99, 8.81], "O5": [1.44, 1.17, 5.72], "O6": [6.13, 6.05, 4.78], "O7": [7.76, 10.68, 8.8], "O8": [3.47, 2.15, 4.01], "O9": [0.58, 11.64, 7.72], "O10": [4.04, 11.65, 2.13], "O11": [8.65, 6.11, 3.17], "O12": [6.96, 3.27, 10.67], "O13": [4.02, 6.39, 2.99], "O14": [11.91, 0.46, 3.12], "O15": [9.44, 11.64, 6.74], "O16": [11.29, 5.14, 3.7], "O17": [0.77, 2.65, 7.85], "O18": [10.37, 1.85, 8.34], "O19": [0.16, 1.11, 0.31], "O20": [1.53, 3.84, 5.08], "O21": [10.09, 8.66, 6.51], "O22": [5.46, 8.02, -0.39], "O23": [8.98, 9.39, 4.26], "O24": [7.73, 1.47, 8.66], "O25": [0.63, 7.56, 5.93], "O26": [10.71, 2.7, 3.74], "O27": [9.39, 2.39, 10.83], "O28": [6.33, 3.64, 8.11], "O29": [0.35, 8.3, 0.06], "O30": [11.64, 10.17, 4.73], "O31": [12.02, 7.44, 8.4], "O32": [8.0, 5.2, 6.69], "O33": [4.45, 2.4, 1.49], "O34": [3.13, 10.97, 8.52], "O35": [6.31, 9.31, 4.56], "O36": [0.74, 5.66, 11.02], "O37": [1.7, 5.24, 2.71], "O38": [11.4, 3.94, 1.26], "O39": [2.45, 9.65, 5.96], "O40": [6.12, 10.71, 0.48], "O41": [1.03, 10.29, 10.0], "O42": [5.08, 10.09, 6.92], "O43": [4.25, 8.02, 4.93], "O44": [8.81, 5.07, 0.49], "O45": [7.54, 7.85, 6.52], "O46": [4.6, 9.09, 2.47], "O47": [10.01, 6.34, 5.62], "O48": [10.79, 3.91, 6.27], "O49": [5.95, 3.59, 5.44], "O50": [4.11, 0.69, 6.38], "O51": [7.52, 6.53, 9.45], "O52": [8.77, 10.65, 0.3], "O53": [3.41, 1.8, 8.74], "O54": [6.19, 1.81, 3.61], "O55": [4.81, 6.1, 9.04], "O56": [1.64, 10.48, 1.33], "O57": [2.61, 7.63, 10.27], "O58": [3.59, 5.32, 0.14], "O59": [3.02, 0.16, 11.17], "O60": [1.59, 7.94, 3.24], "O61": [7.55, 11.6, 4.53], "O62": [8.55, 2.24, 5.02], "O63": [9.66, 8.86, 9.7], "O64": [9.25, 0.77, 2.26], "O65": [7.17, 1.32, 0.73], "O66": [2.77, 7.43, 7.61], "O67": [7.71, 7.5, 0.85], "O68": [11.44, 9.77, 2.12], "Te69": [6.1, 5.13, 6.54], "Te70": [9.26, 6.58, 1.53], "Te71": [10.16, 0.87, 3.9], "Te72": [7.91, 9.32, 10.11], "Te73": [1.35, 8.66, 7.29], "Te74": [10.76, 8.46, 4.71], "Te75": [4.12, 7.83, 9.1], "Te76": [2.84, 1.34, 1.45], "Te77": [12.37, 4.76, 7.45], "Te78": [7.64, 11.56, 1.57], "Te79": [4.21, 9.98, 5.25], "Te80": [1.49, 0.18, 9.62], "Te81": [2.44, 6.72, 0.54], "Te82": [5.63, 7.49, 3.6], "Te83": [6.3, 6.21, 10.78], "Te84": [2.8, 2.44, 5.76], "Te85": [0.64, 3.61, 3.24], "Te86": [5.13, 3.34, 3.06], "Te87": [1.01, 10.26, 3.34], "Te88": [6.88, 1.57, 5.43], "Te89": [11.19, 6.9, 9.94], "Te90": [11.53, 1.53, 6.77], "Te91": [3.37, 3.54, 10.01], "Te92": [9.76, 4.54, 4.77], "Te93": [4.47, 0.24, 8.17], "Te94": [7.79, 9.93, 5.64], "Te95": [7.96, 3.34, 9.02], "Te96": [9.04, 7.0, 7.18], "Te97": [11.92, 10.37, 0.14], "Te98": [2.41, 6.52, 4.06], "Te99": [9.42, 11.98, 8.54], "Te100": [8.15, 3.11, 1.05], "Te101": [4.36, 10.14, 0.96], "Te102": [11.28, 2.83, 10.88], "Li103": [11.54, 6.25, 2.17]}}, "gap_in_hse06_ev": 4.0, "gap_in_r2scan_ev": 3.18, "levels": [{"charges": "+1/0", "above_valence_edge_in_hse06_ev": 2.95, "below_conduction_edge_in_hse06_ev": 1.05, "above_valence_edge_in_r2scan_ev": 2.43, "notes_on_hse06": ["Here a carrier lies mainly on the film's atoms beyond the defect's first neighbours at charge 0, in a trap that the film has anyway or that the defect made."]}], "states_in_hse06": [{"charge": "+1", "unpaired_electrons": 0, "lowest_of_the_charges_tried_at_fermi_levels": "below 2.95 eV", "formation_energy_in_r2scan_ev": -3.6, "correction_included_in_hse06_ev": 0.09, "bonds_of_the_added_Li": "O at 1.86, O at 1.87, O at 1.89 Å", "unpaired_electrons_tried_in_either_method": [0], "starts": {"HSE06": 1, "r²SCAN": 10}, "largest_force_ev_per_angstrom": 0.022, "relaxed_positions_of_atoms_that_moved_over_0.15_angstrom": {"O5": [1.48, 1.17, 5.88], "O6": [5.94, 6.04, 4.85], "O20": [1.46, 3.76, 5.21], "O22": [5.32, 8.02, -0.44], "O29": [0.42, 8.47, 0.02], "O36": [0.81, 5.88, 11.22], "O37": [1.72, 4.96, 2.79], "O38": [11.54, 3.88, 1.24], "O39": [2.4, 9.76, 5.88], "O43": [4.12, 8.06, 4.86], "O51": [7.53, 6.84, 9.48], "O55": [4.89, 6.29, 8.85], "O56": [1.58, 10.63, 1.35], "O57": [2.58, 7.64, 10.02], "O58": [3.68, 5.44, 0.02], "O60": [1.42, 7.65, 3.05], "O62": [8.53, 2.15, 4.89], "O66": [2.82, 7.58, 7.48], "O67": [7.44, 7.37, 0.94], "Te70": [9.05, 6.6, 1.57], "Te73": [1.35, 8.75, 7.17], "Te75": [4.12, 7.97, 8.95], "Te81": [2.66, 6.93, 0.41], "Te83": [6.22, 6.27, 10.63], "Te85": [0.65, 3.38, 3.48], "Te89": [11.2, 7.11, 10.01], "Te97": [11.91, 10.53, 0.09], "Te98": [2.32, 6.39, 4.0], "Li103": [12.26, 5.59, 1.32]}}, {"charge": "0", "unpaired_electrons": 1, "carriers": "some trapped elsewhere in the film", "lowest_of_the_charges_tried_at_fermi_levels": "above 2.95 eV", "formation_energy_in_r2scan_ev": -1.17, "bonds_of_the_added_Li": "O at 1.89, O at 1.92, O at 1.92 Å", "atoms_with_most_spin": [{"atom": "Te70", "spin": 0.55, "from_the_added_atom_angstrom": 3.3, "bonds": "O at 1.92, O at 1.95, O at 2.03 Å"}, {"atom": "O67", "spin": 0.12, "from_the_added_atom_angstrom": 4.9, "bonds": "Te at 1.98, Te at 2.03 Å"}, {"atom": "O11", "spin": 0.11, "from_the_added_atom_angstrom": 3.8, "bonds": "Te at 1.95, Te at 1.99 Å"}], "other_minima": [{"uncorrected_energy_over_this_in_hse06_ev": 0.18, "unpaired_electrons": 1}], "unpaired_electrons_tried_in_either_method": [1], "starts": {"HSE06": 3, "r²SCAN": 21}, "largest_force_ev_per_angstrom": 0.03, "relaxed_positions_of_atoms_that_moved_over_0.15_angstrom": {"O1": [2.32, 4.44, 9.0], "O4": [11.24, 5.09, 9.01], "O5": [1.53, 1.19, 5.95], "O6": [6.04, 6.09, 4.9], "O7": [7.87, 10.59, 8.73], "O9": [0.44, 11.76, 7.83], "O11": [8.81, 5.08, 3.17], "O15": [9.29, 11.76, 6.64], "O16": [11.36, 5.02, 3.84], "O17": [0.8, 2.69, 8.04], "O18": [10.23, 1.94, 8.27], "O20": [1.56, 3.76, 5.22], "O22": [5.43, 8.05, -0.54], "O24": [7.72, 1.39, 8.82], "O26": [10.78, 2.62, 3.9], "O27": [9.41, 2.55, 10.86], "O29": [0.44, 8.46, 0.03], "O32": [7.89, 5.23, 6.81], "O35": [6.22, 9.19, 4.63], "O36": [0.81, 5.86, 11.29], "O37": [1.69, 5.03, 2.81], "O43": [4.1, 8.04, 4.86], "O44": [8.54, 5.23, 0.6], "O47": [9.75, 6.37, 5.44], "O48": [10.94, 4.09, 6.48], "O49": [6.11, 3.53, 5.36], "O51": [7.63, 6.78, 9.4], "O55": [4.91, 6.21, 8.78], "O57": [2.64, 7.55, 10.06], "O60": [1.44, 7.69, 3.1], "O61": [7.43, 11.47, 4.47], "O62": [8.53, 2.08, 4.72], "O67": [7.65, 7.61, 0.76], "Te69": [6.02, 4.97, 6.58], "Te70": [8.95, 6.57, 1.91], "Te75": [4.17, 7.87, 8.94], "Te77": [12.43, 4.82, 7.59], "Te81": [2.67, 6.89, 0.46], "Te83": [6.43, 6.34, 10.72], "Te84": [2.91, 2.41, 5.91], "Te85": [0.69, 3.41, 3.5], "Te89": [11.22, 7.07, 10.02], "Te90": [11.55, 1.71, 6.84], "Te91": [3.46, 3.53, 10.13], "Li103": [12.13, 5.71, 1.44]}}]}